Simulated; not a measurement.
{"formula": "Rh3IrZn2", "space_group": "P4/mmm", "property": "orbital make-up of the electronic states", "method": {"name": "r²SCAN, with Löwdin's projections of the states", "program": "our DFT code", "known_error": "In our tests on 61 crystals, our DFT code and VASP agreed within 0.05 eV on a centre and 1 point on a share nine times in ten, but another choice of orbitals often changes a share by 10 to 60% of itself, and typically moves a centre by 0.1 eV, or by 0.3 for an early metal's d and 0.7 for a metal's p."}, "notes": ["Our DFT code projects the states on free atoms' orbitals, made orthogonal by Löwdin's method, and our own script averages over energy, so counts and shares are approximate.", "A shell's centre is the mean energy of the middle 80% of its filled states, over all its element's atoms, and its marks are the means around their 10% and 90% points. Its count includes its share of the bonds, so a formally empty shell has one too.", "In our tests against measurement (in arXiv:1505.05245 and arXiv:2007.11150), r²SCAN put the d states of Zn and Cd 1.6 to 3.2 eV too high.", "Energies are from the Fermi level, and states are counted down to −12 eV, or −17 for Zn 3d. A shell may have gaps between its marks, so its centre is a mean and needn't be a level. Weight in a distant band can pull a mark far out, and the centre too.", "Densities of states are of both spins, and are converged to about 5%, except beside narrow peaks and in dips. Those at the Fermi level are averaged over about 0.1 eV, so beside a steep edge they take in its tail.", "The rest of the states lies in shells that aren't named, such as most elements' outer s, or in no orbital, as between the atoms. Most metals' empty p shells aren't projected on, so their neighbours' counts and shares take in part of that weight.", "These states are calculated without spin–orbit coupling, which would split Ir 5d."], "values": {"filled_shells": {"Rh 4d": {"electrons_per_atom": 8.5, "centre_eV": -2.63, "lower_mark_eV": -5.6, "upper_mark_eV": -0.7}, "Ir 5d": {"electrons_per_atom": 7.8, "centre_eV": -3.74, "lower_mark_eV": -6.1, "upper_mark_eV": -0.8}, "Zn 3d": {"electrons_per_atom": 10.0, "centre_eV": -7.15, "lower_mark_eV": -7.6, "upper_mark_eV": -6.2}}, "states_at_the_fermi_level_per_eV_per_atom": 0.82, "mean_states_per_eV_per_atom_in_ranges_from_the_fermi_level": {"−1.5 to 0 eV": 1.08, "−0.3 to 0 eV": 0.73, "0 to 0.3 eV": 0.9, "0 to 1.5 eV": 0.61}, "shares_at_the_fermi_level_percent": {"Rh 4d": 61, "Ir 5d": 27, "Zn 3d": 1, "the rest": 12}, "states_at_the_fermi_level_per_eV_per_atom_of_its_element": {"Rh 4d": 1.0, "Ir 5d": 1.31, "Zn 3d": 0.022}}, "structure": {"cell": {"a": 2.772, "c": 10.594}, "sites": [["Rh", "1a", 0, 0, 0], ["Rh", "2g", 0, 0, 0.3276], ["Ir", "1d", 0.5, 0.5, 0.5], ["Zn", "2h", 0.5, 0.5, 0.1602]], "relaxed_in": "r²SCAN", "starting_structure": "a calculated one from the Alexandria database"}, "ground_state": {"method": "r²SCAN", "program": "our DFT code", "energy_above_hull_meV_per_atom": 62, "magnetic_order": "none"}, "notes_on_the_results": {"notes": ["Within 1.5 eV of the Fermi level the density of states, per eV and atom and averaged over about 0.1 eV, is highest (1.30) at −0.85 eV. Within 1.5 eV of the Fermi level it is lowest (0.26) at the upper end of that range."]}, "run_times": {"this_property": ["Our DFT code, r²SCAN single point with density of states (6 atoms, 676 k-points, 4,032-point k-mesh for the density of states): 37 s on 4 vCPUs (AMD EPYC)."]}}